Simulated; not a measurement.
{"formula": "Rb2K2HgSb2", "space_group": "R-3m", "property": "spin–orbit splittings at the band edges", "method": {"name": "r²SCAN with spin–orbit coupling", "program": "dft", "known_error": "In our tests on 11 semiconductors with no atom heavier than tellurium, r²SCAN's split-off energies were typically 5% under the measured ones (in Carrier and Wei, arXiv:cond-mat/0403409), while its gaps are usually too narrow, and its spin splittings have had only one test against measurement (Sakano et al., arXiv:1205.3005)."}, "notes": ["The bands, and so the gap, were made self-consistent with spin–orbit coupling, with no atom moved.", "The crystal has an inversion, which with time reversal keeps every level twofold, so no band's spins are split.", "The remaining notes are on the crystal's structure and ground state.", "Without spin–orbit coupling, a narrow gap in r²SCAN+rVV10 of a compound of Sb, Te, Hg or Tl can be too wide as well as too narrow."], "values": {"r²SCAN_gap_without_the_coupling_eV": 1.24, "r²SCAN_gap_with_the_coupling_eV": 1.19, "valence_top_at": "Γ", "conduction_bottom_at": "Γ", "valence_spin_splitting_meV": 0, "valence_spin_splitting_coefficient_α_eV_Å": 0, "conduction_spin_splitting_meV": 0, "conduction_spin_splitting_coefficient_α_eV_Å": 0}, "structure": {"cell": {"a": 6.111, "c": 29.489}, "sites": [["Rb", "6c", 0, 0, 0.3818], ["K", "6c", 0, 0, 0.208], ["Hg", "3a", 0, 0, 0], ["Sb", "6c", 0, 0, 0.0902]], "relaxed_in": "r²SCAN+rVV10", "starting_structure": "a calculated one from the Open Quantum Materials Database"}, "ground_state": {"method": "r²SCAN+rVV10", "program": "dft", "energy_above_hull_meV_per_atom": 0, "magnetic_order": "none"}, "notes_on_the_results": {"notes": ["Without the coupling, neither edge is a threefold level that lies clear of the other bands, so no split-off energy is given."]}, "run_times": {"this_property": ["r²SCAN single point, 2 runs (7 atoms): 3 s (32 k-points) and 6 s (108 k-points) on 4 vCPUs (AMD EPYC).", "r²SCAN single point with band energies, 2 runs (7 atoms, 32 k-points): 7 s (bands at 19 k-points) and 8 s (bands at 39 k-points) on 4 vCPUs (AMD EPYC).", "r²SCAN+SOC single point with band energies (7 atoms, 32 k-points, with a search for the band edges over many further k-points): 8 s on 16 vCPUs (AMD EPYC).", "Together these used 3.7 vCPU-minutes."]}}